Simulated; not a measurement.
{"formula": "CaLa2Ni4Al2", "space_group": "C2/m", "property": "optical response and colour of a metal", "method": {"name": "r²SCAN", "program": "dft", "known_error": "In our tests on 21 metals, its reflectance near 633 nm missed the measured one by 4 percentage points in the median, but by 19 to 28 in copper, TiN and AuAl₂, and in an earlier test by 38 in VN."}, "notes": ["The spectrum is that of independent particles, without local fields or spin–orbit coupling. The free electrons' damping isn't calculated, but taken as 0.1 eV. The transitions between bands are smeared by 0.1 eV, and their lifetimes, which would smooth peaks and dips, are left out.", "A reflectance is a flat surface's at normal incidence, and the colour is that of its mirror reflection in daylight. They and ε are means over polarisations. The film is free-standing and has that mean ε, and the sunlight is AM1.5G. The sphere is far smaller than the wavelength, and a value for a range is a mean over photon energy.", "r²SCAN misplaces the f levels of La, so the transitions from or to them are unreliable.", "The lowest plasmon is taken as the first energy at which ε₁ rises through zero with an ε₂ under 2, or under 5 if that zero is sharp. The strongest peak of energy loss can lie far higher. Over 8 eV ε₁ often grazes zero, so the plasmon can be many eV wide, and another zero could have counted. Its energy hasn't been tested against measurement."], "values": {"unscreened_plasma_energy_of_free_electrons_eV": 3.26, "least_unscreened_plasma_energy_over_polarisations_eV": 2.56, "polarisation_of_plasmon_and_onset": "in the direction in which the crystal conducts best", "lowest_plasmon_eV": 12.4, "interband_onset_eV": null, "reflectance_percent": {"450 nm": 54, "550 nm": 54, "633 nm": 55, "650 nm": 56}, "permittivity_at_633_nm": {"ε1": -1.9, "ε2": 18}, "interband_ε2": {"0.5 eV": 77, "0.75 eV": 50, "1 eV": 34, "1.25 eV": 24, "1.5 eV": 20, "2 eV": 18, "3 eV": 12, "5 eV": 5.1}, "plasmonic_quality_−ε1/ε2_at_633_nm": 0.1, "colour_CIELAB": {"L*": 79, "a*": 1, "b*": 1, "C*": 1}, "sunlight_absorbed_by_an_opaque_piece_percent": 41, "daylight_through_a_10_nm_film_percent": 26, "width_of_hyperbolic_range_eV": 0.0, "absorption_of_a_small_sphere_in_water_um2_per_um3": {"400 to 700 nm": 18, "700 to 1350 nm": 5.6}, "mean_interband_ε2_from_800_to_2500_nm": 38}, "structure": {"cell": {"a": 10.403, "b": 4.164, "c": 8.23, "beta": 98.78}, "sites": [["Ca", "2a", 0, 0, 0], ["La", "4i", 0.3806, 0, 0.6236], ["Ni", "4i", 0.0909, 0, 0.6396], ["Ni", "4i", 0.2543, 0, 0.911], ["Al", "4i", 0.3202, 0, 0.2055]], "relaxed_in": "r²SCAN", "starting_structure": "a calculated one from the Open Quantum Materials Database"}, "ground_state": {"method": "r²SCAN", "program": "dft", "energy_above_hull_meV_per_atom": 30, "magnetic_order": "none"}, "notes_on_the_results": {"notes": ["The free electrons' plasma energy is 3.26 eV (4.1 along b, 2.9 at 31° from c and 2.6 at 22° from a). The plasmon is given for light polarised in the direction in which the crystal conducts best. With the transitions between bands, the lowest plasmon lies at 12.40 eV, where that polarisation's ε₁ rises through zero and ε₂, with the free electrons' part, is 0.78.", "For light polarised in the direction in which the crystal conducts best, the ε₂ of the transitions between bands is already over 1 at 0.3 eV, the lowest energy that is looked at, so no onset is given. A clear window, in which it stays under 1 just above the plasmon, is looked for only where the plasmon lies under 5 eV.", "At 633 nm, by axis, ε is −5.5 + 19i at 49° from c, −4.3 + 16i along b and 4.0 + 20i at 40° from a. Depending on the polarisation, the reflectance runs from 51 to 59%, a contrast of 8 points.", "The absorption of a small sphere of it in water has no strong, clear peak between 0.5 and 5 eV, but rises to 96 μm² per μm³ by 5 eV. The sphere's plasmon needs ε₁ near −3.5 and a small ε₂.", "From 0.36 eV to 2.70 eV, ε₁ is negative for one polarisation and positive for another. But to count as hyperbolic it has to be larger in size than ε₂ in both, and no such range is 0.05 eV wide. Within that stretch it comes nearest at 1.68 eV, where ε is −7.1 + 16i along b and 6.3 + 19i at 37° from c."]}, "run_times": {"this_property": ["r²SCAN single point with independent-particle optics (9 atoms, 432 k-points, 157 bands, k·p interpolation between the k-points): 61 s on 16 vCPUs (AMD EPYC)."]}}